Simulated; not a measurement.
{"formula": "ScAgGa", "space_group": "Imm2", "property": "electric field gradients and quadrupole couplings", "method": {"name": "r²SCAN", "program": "dft", "known_error": "In our tests on 74 crystals, 83 quadrupole couplings of various elements lay typically 10% from the measured ones, and within 25% four times in five, though small ones can be far off."}, "notes": ["The gradients are for atoms at rest. Vzz is the tensor's principal value of largest size. A coupling is the size of eQVzz/h, for the isotope's tabulated quadrupole moment Q (Stone, IAEA, INDC(NDS)-0833, 2021). A site's number counts its element's sites in the structure's order."], "caution": "Some of these results are doubtful; see the notes after them.", "structure": {"cell": {"a": 4.445, "b": 6.496, "c": 7.685}, "sites": [["Sc", "2a", 0, 0, 0], ["Sc", "2b", 0, 0.5, 0.021], ["Ag", "4d", 0, 0.2415, 0.3448], ["Ga", "4d", 0, 0.287, 0.6777]], "relaxed_in": "r²SCAN", "starting_structure": "a guess, made by putting other elements into another crystal's structure, and relaxing or resizing it with learned potentials"}, "values": {"sites": {"Sc1": {"Vzz_1e21_V_per_m2": 1.35, "asymmetry": 0.8, "isotope": "45Sc", "quadrupole_coupling_size_MHz": 7.2, "highest_NQR_line_MHz": 1.44}, "Sc2": {"Vzz_1e21_V_per_m2": -1.61, "asymmetry": 0.74, "isotope": "45Sc", "quadrupole_coupling_size_MHz": 8.56, "highest_NQR_line_MHz": 1.73}, "Ag": {"Vzz_1e21_V_per_m2": 13.0, "asymmetry": 0.02}, "Ga": {"Vzz_1e21_V_per_m2": 6.11, "asymmetry": 0.04, "Vzz_axis": "along b (towards a neighbouring Ga)", "isotope": "69Ga", "quadrupole_coupling_size_MHz": 25.3, "highest_NQR_line_MHz": 12.6}}}, "ground_state": {"method": "r²SCAN", "program": "dft", "energy_above_hull_meV_per_atom": 0, "magnetic_order": "none"}, "notes_on_the_results": {"notes": ["Among the atoms of Ga, Vzz lies along 2 different directions.", "By Löwdin's projections, Ga's p orbital along the axis of Vzz holds 0.82 electrons, and the two across it 1.04 each on average. These counts move charge from anions to cations, so they compare only between sites with like neighbours, and to about 0.03 electron. In our tests such counts followed large changes of a gradient, but not always those of about 10%.", "At Sc1, Sc2 and Ag, a coarser mesh of k-points may change the gradient by up to a quarter, or by 0.04 × 10²¹ V/m² where it is small."]}, "run_times": {"this_property": ["r²SCAN single point with electric field gradients, 2 runs (6 atoms): 14 s (2,025 k-points) and 17 s (3,456 k-points) on 16 vCPUs (AMD EPYC).", "r²SCAN single point (6 atoms, 768 k-points): 33 s on 4 vCPUs (AMD EPYC).", "Together these used 10 vCPU-minutes."]}}